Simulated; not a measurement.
{"formula": "ScAuSn", "space_group": "F-43m", "property": "point defect", "of": {"defect": "Zr on Sc's site"}, "method": {"name": "HSE06 supercell at one k-point, with the atoms held where r²SCAN left them after a search in PBEsol, and corrected for its size", "program": "VASP 6.6.1, with our DFT code for the band gap and the permittivities, and pydefect 0.10.1 for the correction", "known_error": "Twenty donors' levels were 0.13 eV from measured ones on average, but the eight deeper than 0.1 eV were 0.3 off and the worst 1.2."}, "notes": ["Charges from +1 to −1 were calculated, in a supercell of 48 atoms whose images lie 11.2 Å apart. There, at one mean-value k-point, away from Γ, VASP relaxed ten defect structures with PBEsol, and then, with r²SCAN, the best at each charge that the defect held. A relaxation stops, often at its first step in the second functional, once it is predicted to gain under 4 meV more in the first or 8 meV in the second, and that gain is counted. One that runs out of steps may have up to 50 meV left. The size correction (after Kumagai and Oba) uses a static permittivity of 19.9.", "Only the nearest neighbours are listed, so longer bonds may be left out.", "A shallow level's depth isn't the hybrid's own, since the model takes its mass and permittivity from the study in r²SCAN.", "The remaining notes are on the crystal's structure and ground state.", "In an intermetallic compound, boride, carbide or silicide of a transition metal, the gap in r²SCAN can be too wide as well as too narrow.", "With spin–orbit coupling a gap in r²SCAN is usually too narrow, so it needn't be nearer the real one than the gap without."], "caution": "Some of these results are doubtful; see the notes after them.", "structure": {"cell": {"a": 6.464}, "sites": [["Sc", "4a", 0, 0, 0], ["Au", "4c", 0.25, 0.25, 0.25], ["Sn", "4b", 0.5, 0.5, 0.5]], "relaxed_in": "r²SCAN", "starting_structure": "a measured one from the Crystallography Open Database"}, "values": {"host_band_gap_eV": 0.31, "stable_charges": [1, 0], "transition_levels": [{"charges": "+1/0", "above_valence_band_eV": 0.29, "below_conduction_band_eV": 0.02, "kind": "shallow donor"}]}, "ground_state": {"method": "r²SCAN", "program": "our DFT code", "energy_above_hull_meV_per_atom": 0, "magnetic_order": "none"}, "notes_on_the_results": {"notes": ["VASP then ran HSE06 on two of the defect's structures and on the perfect cell, with the atoms held. Those are the states that were stable in r²SCAN or might become so, with any other spin that lay lowest in PBEsol but that neither of the two could hold, and the hybrid hasn't tested any other charge. The valence-band top is the perfect cell's highest level, moved by r²SCAN's step from its k-point to the true top, and the gap of 0.3 eV is HSE06's by our DFT code. These values leave out spin–orbit coupling, which narrows the ground state's gap by 0.14 eV.", "As the Fermi level rises through the gap, the defect's charge goes from +1 to 0. (+1/0) is shallow: no deeper state of its electron was found, and a hydrogen-like model with a calculated band mass of 0.53 free-electron masses binds it by roughly 0.018 eV. No negative state was found to be stable in the gap.", "Counting from the valence-band top, the study from r²SCAN's energies, in the same gap, has (+1/0) shallow, about 0.018 eV from the conduction-band bottom by a hydrogen-like model.", "At a charge of +1, it has 4 Au at 2.79 Å and 6 Sn at 3.24 Å, where Sc had 4 Au at 2.80 Å and 6 Sn at 3.23 Å.", "In HSE06 some of the charge is in a band at a charge of 0, so that state is left out.", "Where Zr has a partly filled d or f shell, its levels are less sure, since its structures and spins come from semilocal functionals, and a hybrid too can misplace such a shell. At a charge of −1 the extra electrons spread widely from each of the search's usual starting structures that settled in PBEsol, whose conduction band lies too low. So four distorted starting structures were relaxed again at a k-point where that band lies 0.54 eV higher. None gave a settled structure with those electrons localised in the gap. A DX centre isn't ruled out.", "These further numbers aren't settled. A state at a charge of 0 isn't counted, since some of the charge is in a band. If it is counted, then by HSE06's own states, at +1 and 0, (+1/0) lies 0.09 eV below the conduction-band bottom. The energy of so spread an electron depends on the cell. At its one k-point, the perfect crystal's lowest empty level lies 0.17 eV above the conduction-band bottom, and the electron gains up to 0.12 eV by exchange with itself."]}, "run_times": {"this_property": ["Our DFT code, r²SCAN single point (3 atoms, 5×5×5 k-mesh): 7 s on 4 vCPUs (AMD EPYC).", "Our DFT code, HSE06 single point with band energies (3 atoms, 6×6×6 k-mesh, bands at 1 k-point): 11 s on 16 vCPUs (AMD EPYC).", "Our DFT code, r²SCAN single point with band energies (3 atoms, 7×7×7 k-mesh, bands at 4 k-points): 8 s on 4 vCPUs (AMD EPYC).", "Our DFT code, r²SCAN DFPT Γ-point phonons, permittivity and Born charges with their ground state (3 atoms, 7×7×7 k-mesh, further k-points of its own for the field's response): 19 s on 4 vCPUs (AMD EPYC).", "pydefect, finite-size charge corrections, 10 runs: 2 to 3 s each on 4 vCPUs (AMD EPYC), summing to 21 s.", "Its runs, timed or not, include those on the perfect crystal, and the semilocal search for the defect's structures."]}}